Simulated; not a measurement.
{"material": "amorphous Ge₃₆Sb₃₂S₃₂", "family": "selector and phase-change alloys", "design": {"base": "Sb", "second": "S", "second_percent": 32, "third": "Ge", "third_percent": 36, "fourth": null, "fourth_percent": 0}, "nominal_atomic_percent": {"Ge": 36.0, "S": 32.0, "Sb": 32.0}, "method": "One cell of this glass, which learned potentials quenched from the melt and DFT then relaxed. One cell's values scatter about the glass's. The melts were cooled under a load, which was chosen to bring six trial glasses near their measured densities. So fast a quench leaves more disorder than a real glass has, and the composition may really crystallise or unmix. VASP then calculated the cells in r²SCAN+rVV10 at one k-point, without spin. A cell counts as relaxed if no force is over 0.15 eV/Å. A learned potential proposes how the ions follow a strain or a field, and directions in which it slides are pinned. That can leave one cell's modulus a fifth too high. The moduli are Voigt's averages, an upper bound. Neighbours are counted within 0.4 Å of the sum of their covalent radii but not across four-membered rings, and their means are over the atoms. The mean bond length averages each kind of bond's median. The formation energy is from the elements' crystals and molecules, whose runs had their own cutoff and k-meshes, with no correction. The electrons' responses are plain r²SCAN's. The spectrum is of independent electrons on a finer mesh, with the empty bands raised by HSE06's shift. Tauc's line is fitted where α is 100,000 to 400,000 per cm. The index is at 1550 nm, from that spectrum alone. The index leaves out the defects' absorption, below the Tauc gap or under 0.25 eV in r²SCAN. A nearly gapless cell's index can be a fifth from the others'.", "check_against_measurements": {"summary": "Against measurements on chalcogenide films and glasses, this method's mean error, and its root-mean-square error in a change, were: density 3% low and 4% (32 cases, and 1 with no value); Young's modulus 14% low and 20% (32 cases); index 7% high and 11% (18 cases); dielectric constant κ 4% high and 24% (8 cases, and 2 with no value); Tauc gap 22% low and 29% (27 cases). Over amorphous materials of all sorts, they were 1% high and 2% for 50 bond lengths, and 1% high and 13% for 53 coordination numbers. Between like materials the Tauc gap did no better than predicting no change. There were too few cases to judge dielectric constant κ. No formation energy or thermal conductivity was compared.", "properties": {"density": {"bar": "met", "least_change_taken_as_resolved": "10%"}, "Young's modulus": {"bar": "missed, with an error in a change of 20%, against a bar of 13% and 44% for predicting no change", "least_change_taken_as_resolved": "22%"}, "refractive index": {"bar": "missed, with an error in a change of 11%, against a bar of 3.5% and 22% for predicting no change", "least_change_taken_as_resolved": "13%"}, "mean bond length": {"bar": "missed, with an error in a change of 2.7% among films, against a bar of 2% and 22% for predicting no change", "least_change_taken_as_resolved": "4%"}, "mean coordination number": {"bar": "missed, with an error in a change of 13% (15% among films), against a bar of 10% and 69% for predicting no change", "least_change_taken_as_resolved": "17%"}}, "failed": {"Tauc gap, between like materials": "an error in a change of 29%, against a bar of 9% and 24% for predicting no change"}}, "atoms_in_the_cell": {"Ge": 36, "S": 32, "Sb": 32}, "density_g_per_cm3": 4.687, "youngs_modulus_gpa": 37.816, "mean_coordination": 3.06, "mean_bond_length_angstrom": 2.535, "formation_energy_ev_per_atom": -0.039, "refractive_index": 4.22, "tauc_gap_ev": 0.506, "bulk_modulus_gpa": 26.647, "shear_modulus_gpa": 14.965, "hse06_gap_between_levels_at_gamma_ev": 0.601, "failures": ["It gave no response to a field. Its ε∞ was very uneven or far too large, as a level in the gap can make it, and is left out."], "structure_from_the_learned_potential": {"cubic_cell_side_angstrom": 13.883, "positions_angstrom": {"Ge": [[3.951, 9.412, 13.656], [1.652, 13.07, 11.856], [0.445, 10.127, 0.252], [1.893, 13.506, 6.6], [3.365, 3.664, 0.129], [12.065, 11.481, 12.645], [5.49, 13.236, 3.944], [6.412, 5.665, 0.605], [8.988, 10.476, 10.463], [2.715, 1.489, 11.553], [10.882, 0.487, 3.406], [8.822, 12.969, 2.97], [9.821, 12.537, 7.925], [10.204, 8.38, 6.934], [12.686, 0.945, 8.865], [0.339, 12.807, 8.397], [9.685, 2.086, 12.566], [4.883, 11.673, 2.098], [13.631, 13.797, 0.99], [6.331, 2.164, 11.322], [10.675, 4.427, 10.323], [6.538, 3.199, 13.645], [13.47, 2.858, 7.512], [1.139, 1.922, 5.883], [2.48, 11.424, 13.629], [6.267, 6.854, 4.823], [11.857, 11.022, 4.486], [4.07, 6.398, 11.684], [10.073, 10.777, 6.158], [11.188, 6.844, 10.542], [6.376, 3.568, 5.636], [0.71, 6.603, 1.504], [1.166, 3.711, 2.792], [4.451, 2.015, 5.951], [0.037, 10.325, 5.607], [12.401, 7.087, 7.006]], "S": [[1.321, 2.991, 0.636], [12.582, 13.144, 4.257], [4.184, 6.616, 9.492], [3.96, 5.665, 1.029], [5.717, 5.43, 6.833], [6.283, 4.755, 3.715], [6.216, 6.46, 12.263], [4.821, 2.184, 0.839], [13.196, 10.842, 7.712], [1.608, 11.816, 10.008], [2.479, 7.534, 6.614], [10.641, 11.906, 9.908], [5.854, 3.149, 9.329], [11.546, 0.891, 1.274], [8.204, 0.951, 11.112], [13.449, 9.757, 12.077], [8.333, 2.223, 0.618], [2.76, 3.474, 6.01], [2.681, 7.998, 12.437], [12.697, 11.537, 1.047], [0.064, 8.709, 1.992], [11.0, 0.49, 7.398], [13.148, 5.054, 2.629], [2.803, 12.494, 1.689], [3.874, 0.883, 4.061], [0.362, 1.89, 3.759], [9.069, 4.263, 11.88], [13.28, 13.505, 12.345], [7.263, 0.651, 3.513], [2.064, 1.658, 9.36], [4.808, 0.53, 11.343], [3.312, 4.25, 11.869]], "Sb": [[13.535, 7.097, 9.368], [3.998, 0.309, 8.039], [8.586, 2.237, 6.375], [10.82, 7.226, 3.306], [2.721, 5.928, 3.254], [9.694, 5.99, 0.895], [9.108, 8.027, 9.356], [6.443, 11.253, 9.889], [5.856, 9.647, 7.427], [6.456, 5.526, 9.305], [6.897, 8.206, 1.836], [7.426, 13.59, 8.415], [8.95, 6.619, 5.362], [4.227, 9.048, 2.448], [13.723, 5.917, 12.921], [0.432, 7.702, 5.257], [9.558, 10.36, 13.078], [11.925, 4.169, 0.475], [5.809, 12.31, 6.423], [6.565, 9.511, 13.07], [11.75, 4.471, 6.299], [8.776, 13.02, 0.247], [6.059, 12.289, 13.666], [9.419, 4.551, 7.91], [11.406, 7.685, 13.096], [10.337, 9.91, 2.543], [2.933, 9.733, 7.661], [2.475, 11.306, 5.215], [10.237, 3.06, 4.166], [12.663, 2.765, 11.032], [0.758, 4.257, 9.429], [8.135, 10.684, 4.267]]}}, "structure_relaxed_by_dft": {"cubic_cell_side_angstrom": 13.873, "positions_angstrom": {"Ge": [[3.815, 9.48, 13.728], [1.602, 13.087, 11.812], [0.331, 10.224, 0.275], [1.808, 13.523, 6.576], [3.479, 3.658, 0.071], [11.888, 11.528, 12.618], [5.482, 13.258, 4.024], [6.595, 5.803, 0.766], [9.007, 10.2, 10.378], [2.819, 1.452, 11.589], [10.919, 0.613, 3.439], [8.837, 13.095, 3.126], [9.756, 12.454, 7.979], [10.168, 8.275, 6.83], [12.665, 0.927, 8.906], [0.271, 12.788, 8.361], [9.839, 1.809, 12.424], [4.738, 11.812, 2.152], [13.632, 13.855, 0.864], [6.383, 1.993, 11.23], [10.754, 4.295, 10.368], [6.676, 3.143, 13.538], [13.42, 2.825, 7.493], [1.075, 1.932, 5.814], [2.35, 11.499, 13.627], [6.273, 6.939, 4.713], [11.788, 11.099, 4.508], [4.235, 6.493, 11.755], [10.009, 10.713, 6.195], [11.144, 6.745, 10.472], [6.32, 3.602, 5.732], [0.779, 6.662, 1.496], [1.209, 3.72, 2.679], [4.377, 2.063, 6.053], [13.862, 10.335, 5.587], [12.394, 7.088, 6.989]], "S": [[1.434, 2.951, 0.569], [12.573, 13.212, 4.314], [4.309, 6.694, 9.547], [3.998, 5.692, 0.968], [5.757, 5.496, 6.897], [6.084, 4.741, 3.784], [6.34, 6.718, 12.425], [4.891, 2.141, 0.767], [13.158, 10.79, 7.724], [1.564, 11.816, 9.962], [2.528, 7.485, 6.375], [10.598, 11.761, 9.939], [5.894, 3.003, 9.188], [11.56, 1.02, 1.298], [8.276, 0.761, 10.945], [13.432, 9.807, 12.077], [8.414, 1.79, 0.5], [2.658, 3.525, 6.009], [2.693, 8.039, 12.387], [12.626, 11.664, 1.086], [0.066, 8.771, 2.001], [10.91, 0.466, 7.513], [13.161, 5.071, 2.56], [2.698, 12.697, 1.631], [3.884, 0.945, 4.126], [0.409, 1.892, 3.654], [9.278, 4.073, 12.056], [13.244, 13.531, 12.248], [7.196, 0.749, 3.549], [2.081, 1.644, 9.384], [4.828, 0.34, 11.182], [3.572, 4.296, 11.813]], "Sb": [[13.542, 7.069, 9.355], [3.876, 0.289, 8.103], [8.507, 2.163, 6.426], [10.875, 7.385, 3.282], [2.845, 5.876, 3.178], [9.727, 6.119, 0.911], [9.055, 7.815, 9.203], [6.468, 10.989, 9.85], [5.861, 9.487, 7.313], [6.47, 5.398, 9.302], [6.722, 8.405, 2.063], [7.322, 13.425, 8.468], [8.955, 6.55, 5.169], [4.028, 9.215, 2.555], [0.006, 6.014, 12.87], [0.366, 7.714, 5.189], [9.38, 9.875, 12.99], [11.948, 4.303, 0.403], [5.64, 12.198, 6.474], [6.445, 9.738, 13.271], [11.685, 4.448, 6.326], [8.799, 13.039, 0.414], [6.023, 12.509, 13.797], [9.43, 4.39, 8.034], [11.352, 7.701, 13.004], [10.296, 10.051, 2.503], [2.937, 9.556, 7.661], [2.463, 11.285, 5.288], [10.11, 3.134, 4.21], [12.857, 2.789, 11.023], [0.824, 4.301, 9.31], [8.103, 10.705, 4.242]]}}, "run_times": ["melt and quench on a learned NEP in LAMMPS, and an anneal on PET-MAD-S 1.6, 6 runs (100 atoms): 1,086 to 1,177 s each on 4 vCPUs (AMD EPYC).", "r²SCAN+rVV10 relaxation in VASP, 6 runs (100 atoms): 507 to 790 s each on 16 vCPUs (AMD EPYC, Intel Xeon).", "r²SCAN response to a field in VASP, with no result, 3 runs: 91 to 16,373 s each on 16 vCPUs (AMD EPYC).", "r²SCAN+rVV10 elastic constants in VASP, 6 runs (100 atoms): 599 to 1,449 s each on 16 vCPUs (AMD EPYC, Intel Xeon).", "HSE06 levels in VASP, 4 runs (100 atoms): 123 to 183 s each on 16 vCPUs (AMD EPYC).", "r²SCAN optical spectrum in VASP, 4 runs (100 atoms): 475 to 555 s each on 16 vCPUs (AMD EPYC, Intel Xeon).", "r²SCAN response to a field in VASP (100 atoms): 4,189 s on 16 vCPUs (AMD EPYC).", "r²SCAN+rVV10 force constants in VASP (100 atoms): 602 s on 16 vCPUs (Intel Xeon)."]}